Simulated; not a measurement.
{"formula": "SrInGe", "space_group": "C2/m", "property": "electric field gradients and quadrupole couplings", "method": {"name": "r²SCAN", "program": "dft", "known_error": "In our tests on 74 crystals, 83 quadrupole couplings of various elements lay typically 10% from the measured ones, and within 25% four times in five, though small ones can be far off."}, "notes": ["The gradients are for atoms at rest. Vzz is the tensor's principal value of largest size. A coupling is the size of eQVzz/h, for the isotope's tabulated quadrupole moment Q (Stone, IAEA, INDC(NDS)-0833, 2021).", "Spin–orbit coupling is left out, which can move the gradients at and beside In. In our tests it moved some heavy elements' by next to nothing, and Bi's in Bi₂Se₃ by over half."], "caution": "Some of these results are doubtful; see the notes after them.", "structure": {"cell": {"a": 11.626, "b": 4.411, "c": 7.69, "beta": 124.23}, "sites": [["Sr", "4i", 0.0615, 0, 0.326], ["In", "4i", 0.338, 0, 0.9317], ["Ge", "4i", 0.3236, 0, 0.2895]], "relaxed_in": "r²SCAN", "starting_structure": "a calculated one from the Alexandria database"}, "values": {"sites": {"Sr": {"Vzz_1e21_V_per_m2": 1.48, "asymmetry": 0.48, "isotope": "87Sr", "quadrupole_coupling_size_MHz": 10.9, "highest_NQR_line_MHz": 1.78}, "In": {"Vzz_1e21_V_per_m2": 5.74, "asymmetry": 0.81, "Vzz_axis": "at 75° to its shortest bond (to Ge)", "isotope": "115In", "quadrupole_coupling_size_MHz": 107, "highest_NQR_line_MHz": 16.9}, "Ge": {"Vzz_1e21_V_per_m2": 4.53, "asymmetry": 0.47, "isotope": "73Ge", "quadrupole_coupling_size_MHz": 21.5, "highest_NQR_line_MHz": 3.51}}}, "ground_state": {"method": "r²SCAN", "program": "dft", "energy_above_hull_meV_per_atom": 29, "magnetic_order": "none"}, "notes_on_the_results": {"notes": ["By Löwdin's projections, In's p orbital along the axis of Vzz holds 0.62 electrons, and the two across it 0.66 each on average. These counts move charge from anions to cations, so they compare only between sites with like neighbours, and to about 0.03 electron. In our tests an imbalance of under 0.2 electron followed the gradient poorly.", "At Sr and Ge, a coarser mesh of k-points may change the gradient by up to a quarter, or by 0.04 × 10²¹ V/m² where it is small.", "Where the asymmetry is near 1, Vzz's sign and axis say little.", "The remaining notes are on the crystal's structure and ground state.", "Another structure of this formula, one built by analogy with a form of SrGaGe, in space group P6_3/mmc, lies 13 meV per atom below the crystal."]}, "run_times": {"this_property": ["r²SCAN single point with electric field gradients, 2 runs (6 atoms): 11 s (1,200 k-points) and 23 s (2,673 k-points) on 16 vCPUs (AMD EPYC).", "r²SCAN single point (6 atoms, 540 k-points): 22 s on 4 vCPUs (AMD EPYC).", "Together these used 11 vCPU-minutes."]}}